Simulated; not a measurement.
{"formula": "Hg2(CN2)Cl2", "space_group": "P2_1/c", "property": "effective masses", "method": {"name": "r²SCAN without spin–orbit coupling or phonons, as the bare bands' conductivity masses, averaged over each edge's carriers at 300 K", "program": "The DFT code and BoltzTraP2 26.3.1", "known_error": "In our tests against HSE06 with spin–orbit coupling, r²SCAN's mean masses were 8% off for the electrons of 12 semiconductors and 13% off for the holes of nine, which were mostly too light."}, "notes": ["A carrier's mass is the harmonic mean over directions.", "The distance to the next band is the least at one k-point, among the states within 0.1 eV of the edge.", "The remaining notes are on the crystal's structure and ground state.", "The gap in r²SCAN is typically 20 to 30% too narrow, by our tests."], "values": {"electron_mass_mₑ": 0.65, "electron_masses_by_direction_mₑ": {"at 3° from a": 0.44, "along b": 0.84, "at 3° from the normal to the ab plane": 0.86}, "electron_density_of_states_mass_mₑ": 0.67, "effective_density_of_conduction_states_at_300_K_per_cm3": 1.4e+19, "conduction_bottom_at": "Γ", "distance_to_the_next_conduction_band_eV": 0.91, "hole_mass_mₑ": 1.4, "hole_masses_by_direction_mₑ": {"at 15° from [10−1]": 1.1, "along b": 1.2, "at 15° from [101]": 2.8}, "hole_density_of_states_mass_mₑ": 1.4, "effective_density_of_valence_states_at_300_K_per_cm3": 4.2e+19, "valence_top_at": "Γ", "distance_to_the_next_valence_band_eV": 0.17}, "structure": {"cell": {"a": 8.134, "b": 9.073, "c": 8.064, "beta": 106.48}, "sites": [["Hg", "2a", 0, 0, 0], ["Hg", "2c", 0, 0, 0.5], ["Hg", "4e", 0.3856, 0.182, 0.2661], ["C", "4e", 0.3672, 0.5875, 0.5813], ["N", "4e", 0.2663, 0.0096, 0.1031], ["N", "4e", 0.4698, 0.6723, 0.5543], ["Cl", "4e", 0.0146, 0.2486, 0.2463], ["Cl", "4e", 0.3022, 0.0176, 0.5692]], "relaxed_in": "r²SCAN", "starting_structure": "a measured one from the Crystallography Open Database"}, "ground_state": {"method": "r²SCAN", "program": "dft", "energy_above_hull_meV_per_atom": 296, "magnetic_order": "none"}, "run_times": {"this_property": ["r²SCAN single point with band energies, 5 runs (28 atoms, 16 k-points): from 35 s (bands at 39 k-points) to 95 s (bands at 320 k-points) on 16 vCPUs (Intel Xeon), summing to 6.1 min.", "BoltzTraP2, band interpolation and Boltzmann transport (28 atoms, 5 bands, 395 irreducible k-points): 5 s on 4 vCPUs (AMD EPYC).", "Together these used 98 vCPU-minutes."]}}